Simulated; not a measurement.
{"formula": "Cs6CaS4", "space_group": "P6_3mc", "property": "band gap", "method": {"name": "HSE06, without phonons or spin–orbit coupling, but for the values that name the coupling", "program": "dft", "known_error": "In our tests on 150 semiconductors to which it gave 1 to 4 eV, HSE06 missed the measured gap by 0.3 eV on average, and was up to about 1 eV too narrow in ionic ones."}, "structure": {"cell": {"a": 10.946, "c": 8.298}, "sites": [["Cs", "6c", 0.1455, 0.8545, 0], ["Cs", "6c", 0.4698, 0.5302, 0.3106], ["Ca", "2b", "1/3", "2/3", 0.7], ["S", "2b", "1/3", "2/3", 0.0263], ["S", "6c", 0.1961, 0.8039, 0.6002]], "relaxed_in": "r²SCAN+rVV10", "starting_structure": "a calculated one from the Alexandria database"}, "values": {"band_gap_eV": 2.95, "gap_type": "direct", "valence_top_at": "Γ", "conduction_bottom_at": "Γ", "least_direct_gap_eV": 2.95, "band_gap_with_spin_orbit_eV": 2.95}, "ground_state": {"method": "r²SCAN+rVV10", "program": "dft", "energy_above_hull_meV_per_atom": 3, "band_gap_eV": 2.29, "magnetic_order": "none"}, "notes_on_the_results": {"notes": ["Spin–orbit coupling doesn't change the gap in r²SCAN on this structure, and so is taken not to change HSE06's."]}, "run_times": {"this_property": ["HSE06 single point with band energies (22 atoms, 3×3×3 k-mesh, bands at 4 k-points): 58 s on 32 vCPUs (Intel Xeon).", "r²SCAN single point, 2 runs (22 atoms): 36 s (3×3×3 k-mesh) and 82 s (80 k-points) on 4 vCPUs (Intel Xeon).", "r²SCAN single point with band energies (22 atoms, 3×3×3 k-mesh, bands at 28 k-points): 13 s on 16 vCPUs (AMD EPYC).", "r²SCAN single point with band energies (22 atoms, 3×3×3 k-mesh, bands at 3 k-points): 40 s on 4 vCPUs (Intel Xeon).", "r²SCAN+SOC single point with band energies (22 atoms, 3×3×3 k-mesh, with a search for the band edges over many further k-points): 66 s on 16 vCPUs (AMD EPYC).", "Together these used 63 vCPU-minutes.", "Of these, the runs added for a study of the band edges with spin–orbit coupling (methods run: r²SCAN, r²SCAN+SOC) used 32 vCPU-minutes.", "A calculation may also rest on runs that weren't added for it."]}}